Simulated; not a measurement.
{"material": "amorphous SiO₂/largely crystalline HfO₂ with an oxide layer of 75% Li and 25% Na", "family": "dipole layers between amorphous silica and largely crystalline hafnia", "design": {"dopant": "Li", "codopant": "Na", "share": 25}, "added_cations_1e14_per_cm2": {"Li": 5.44, "Na": 1.81}, "method": "Learned potentials made this structure. NEP89 quenched the two films, and PET-MAD relaxed them, and then, with every mass set to 25 u, melted the middle of the stack at 5000 K, held it at 3200 K for 4.5 ps, cooled it to 1400 K in 9 ps and then to 100 K, and relaxed it. r²SCAN at 500 eV (PAW, Γ point, dipole correction) then relaxed it for up to 12 steps, towards 0.12 eV/Å. Atoms tagged 0 stayed where the potentials put them, and those tagged 2 moved as one body. The undoped stacks' and crystalline oxides' values were calculated beforehand in the DFT code, with the same PAW files. A threshold shift is the vacuum step of a blank, which is the same stack with a layer of HfO₂, less this stack's.", "check_against_measurements": "This method missed its check: for six elements, differences between mean shifts were 0.32 V off, where 0.25 was allowed and predicting no change gives 0.44. That supports a large change's direction, and not its size. The other quantities are unchecked. No measured shift was compared for Li. No measured shift was compared for Na.", "limits": "There is no silicon channel, gate metal or fixed charge, and the layer was put at the interface by hand. The potentials have no explicit long-range electrostatics. PET-MAD's energies favour large dipoles more than r²SCAN's do, so it probably exaggerates differences between layers. The slab's free faces can set its gap. The melt's height is fixed by an assumed volume for each oxide, which the added thickness mostly repeats.", "note": "This is one small glass. Its step scatters from glass to glass by 0.6 to 1.2 V, depending on the layer, so only the mean of many is a prediction. A state's shares are as the DFT code divides it among the atoms, and another division would give other shares.", "zero_of_the_shifts": "The blank only adds HfO₂ to HfO₂, which should shift nothing, yet its vacuum step lies 0.26 ± 0.05 V from that of the stack with no layer, for an unknown cause. So the zero of these shifts is unsure by about that much, and those from the blank were mostly more negative than the measured ones.", "threshold_shift_of_all_cells_V": {"mean": -1.028, "standard_error": 0.078, "cells": 127, "mean_from_the_stack_with_no_layer": -0.762}, "r2SCAN": {"vacuum_step_hafnia_less_silica_eV": -0.938, "slab_gap_eV": 4.329, "highest_filled_state_shares": {"O": 0.93, "Si": 0.0, "Hf": 0.06, "Na": 0.0, "Li": 0.01}, "lowest_empty_state_shares": {"O": 0.4, "Si": 0.0, "Hf": 0.6, "Na": 0.0, "Li": 0.0}, "threshold_shift_V": -0.651, "largest_force_left_eV_per_angstrom": 0.138, "dopants": {"Li": {"effective_coordination_number": 2.82, "oxygen_bond_angstrom": 1.898, "share_of_its_oxygens_on_Si": 0.53, "share_of_its_oxygens_on_Hf": 0.65}, "Na": {"effective_coordination_number": 3.74, "oxygen_bond_angstrom": 2.321, "share_of_its_oxygens_on_Si": 0.67, "share_of_its_oxygens_on_Hf": 0.44}}, "Si_O_Si_bridges": 44, "oxygens_on_one_Si": 8, "O_O_bonds": 0}, "structure_from_the_learned_potentials": {"cell_angstrom": [10.5, 10.5, 28.0], "elements": "O Si O O Si O O O O O O O Si Si O O Si Si O O Si O O O O O O Si Si O Si Si O Si Si Si O Si O O O Si Si O O O O O Si Si O O Si Si O O O O O O Si O O O O Si O O O O Si O O O O Hf O O Hf O O O O O O O Hf O O O O O O Hf O O O O Hf O O O Hf Hf O O Hf Hf O O O O O O O O Hf O Hf O Hf Hf O Hf O Hf O Hf O Hf Hf O Hf O O Hf O Hf Hf O O Hf O Hf Na O O Li Na Li Li O Li Li Li O", "tags": "111010100010011100000100100111111011000101011111000100100001010010110010122222112211112221212122112212111122211111121222122221212111212122211211111111111111", "positions_angstrom": [[1.835, 6.049, 12.574], [2.964, 6.463, 11.516], [0.508, 3.611, 12.533], [10.174, 3.996, 5.415], [4.241, 1.038, 10.746], [6.128, 1.006, 5.893], [5.849, 1.326, 10.538], [4.032, 7.667, 8.516], [0.287, 7.834, 7.731], [8.171, 8.088, 8.081], [3.839, 1.223, 12.291], [9.475, 1.37, 5.806], [5.433, 10.312, 6.787], [3.117, 3.846, 9.673], [9.979, 8.58, 10.023], [8.6, 10.033, 11.617], [9.619, 8.668, 8.481], [2.504, 10.096, 7.049], [2.319, 4.42, 5.794], [2.261, 8.677, 6.247], [0.765, 8.012, 6.186], [6.965, 6.938, 10.197], [1.303, 0.606, 6.676], [10.314, 9.224, 5.576], [8.887, 7.315, 11.984], [5.412, 8.695, 6.47], [7.575, 3.194, 5.717], [5.158, 7.185, 13.6], [4.269, 2.261, 13.53], [3.76, 2.329, 9.868], [7.389, 6.734, 11.761], [8.8, 1.11, 11.121], [9.8, 4.106, 10.095], [4.936, 7.294, 7.212], [6.292, 4.514, 13.54], [0.335, 3.228, 11.004], [6.409, 2.52, 8.019], [6.594, 1.3, 9.08], [6.242, 6.45, 7.659], [10.344, 1.631, 10.991], [8.523, 5.543, 8.639], [9.657, 8.734, 11.608], [10.264, 0.127, 6.46], [8.115, 1.281, 9.634], [1.61, 3.456, 10.028], [5.014, 1.258, 14.592], [10.124, 4.265, 14.998], [6.527, 7.638, 12.806], [9.132, 2.937, 6.124], [0.816, 5.0, 6.047], [6.099, 10.469, 8.27], [4.078, 9.927, 10.453], [6.217, 2.586, 6.394], [9.75, 4.507, 8.513], [2.52, 7.686, 10.494], [9.269, 3.171, 7.728], [0.504, 5.069, 7.645], [4.152, 6.164, 6.336], [0.719, 6.55, 5.483], [7.274, 4.094, 14.671], [3.755, 4.588, 6.566], [5.434, 3.255, 12.876], [2.544, 9.824, 8.641], [3.454, 4.271, 8.13], [0.365, 9.032, 12.554], [7.463, 6.754, 8.652], [7.099, 5.162, 12.187], [7.99, 1.879, 12.265], [3.888, 0.28, 6.646], [4.923, 3.544, 6.068], [3.319, 8.738, 9.559], [9.679, 10.195, 7.923], [4.029, 0.682, 18.94], [2.789, 2.432, 20.565], [0.064, 2.424, 20.76], [4.194, 7.673, 21.055], [2.822, 0.675, 22.516], [8.073, 0.676, 22.516], [0.111, 4.366, 17.038], [5.052, 8.022, 14.95], [0.057, 5.92, 20.764], [8.067, 4.174, 22.531], [1.878, 4.286, 16.026], [6.859, 4.268, 18.161], [3.746, 2.253, 16.789], [3.664, 7.777, 18.805], [9.44, 4.171, 21.055], [2.818, 4.172, 22.526], [0.383, 0.669, 22.575], [4.074, 7.272, 12.399], [2.781, 5.918, 20.568], [6.656, 7.378, 18.075], [8.031, 5.918, 20.57], [10.439, 7.567, 16.666], [8.04, 2.434, 20.57], [0.064, 9.418, 20.756], [9.129, 9.336, 16.689], [3.777, 9.61, 16.796], [1.531, 2.423, 22.147], [8.07, 7.671, 22.52], [1.511, 3.958, 18.516], [5.629, 7.678, 22.585], [4.984, 7.91, 16.982], [10.477, 0.49, 17.025], [1.02, 6.321, 17.766], [4.217, 6.035, 16.994], [4.194, 4.175, 21.055], [6.782, 2.426, 22.152], [5.31, 9.423, 20.763], [6.254, 9.663, 17.274], [1.077, 9.114, 17.364], [9.077, 5.939, 16.792], [9.168, 7.69, 18.888], [4.039, 4.128, 18.959], [6.661, 1.776, 17.248], [0.379, 7.672, 22.58], [7.938, 5.875, 18.475], [5.633, 0.675, 22.578], [9.445, 7.669, 21.052], [5.626, 4.174, 22.584], [7.924, 9.262, 18.325], [4.199, 0.676, 21.051], [2.818, 7.671, 22.522], [6.777, 5.924, 22.155], [5.315, 2.427, 20.762], [8.037, 2.586, 18.38], [5.307, 5.926, 20.769], [2.668, 9.655, 18.453], [2.788, 9.422, 20.567], [2.832, 5.724, 18.378], [1.325, 4.698, 14.127], [9.616, 2.481, 17.091], [1.53, 9.419, 22.147], [0.787, 1.024, 15.406], [8.04, 9.422, 20.568], [2.817, 2.469, 18.51], [0.376, 4.17, 22.581], [9.45, 0.671, 21.05], [6.78, 9.423, 22.149], [8.906, 0.575, 18.809], [1.453, 0.916, 18.37], [1.526, 5.918, 22.151], [5.2, 5.612, 13.996], [5.101, 0.802, 16.586], [8.949, 2.569, 14.286], [3.511, 5.131, 10.648], [0.642, 6.793, 15.015], [6.958, 0.342, 12.733], [1.298, 0.442, 13.283], [8.591, 5.246, 15.096], [5.198, 4.263, 17.304], [9.312, 4.272, 18.932], [1.037, 7.599, 13.421], [6.766, 3.018, 11.496], [2.271, 2.382, 15.557], [2.947, 3.068, 13.926]]}, "structure_after_r2SCAN": {"cell_angstrom": [10.5, 10.5, 28.0], "elements": "O Si O O Si O O O O O O O Si Si O O Si Si O O Si O O O O O O Si Si O Si Si O Si Si Si O Si O O O Si Si O O O O O Si Si O O Si Si O O O O O O Si O O O O Si O O O O Si O O O O Hf O O Hf O O O O O O O Hf O O O O O O Hf O O O O Hf O O O Hf Hf O O Hf Hf O O O O O O O O Hf O Hf O Hf Hf O Hf O Hf O Hf O Hf Hf O Hf O O Hf O Hf Hf O O Hf O Hf Na O O Li Na Li Li O Li Li Li O", "tags": "111010100010011100000100100111111011000101011111000100100001010010110010122222112211112221212122112212111122211111121222122221212111212122211211111111111111", "positions_angstrom": [[2.007, 6.162, 12.573], [3.061, 6.378, 11.394], [0.653, 3.697, 12.428], [10.174, 3.996, 5.415], [4.224, 1.035, 10.67], [6.128, 1.006, 5.893], [5.822, 1.365, 10.519], [4.032, 7.667, 8.516], [0.287, 7.834, 7.731], [8.171, 8.088, 8.081], [3.703, 1.392, 12.156], [9.475, 1.37, 5.806], [5.433, 10.312, 6.787], [3.055, 3.72, 9.588], [10.044, 8.566, 9.996], [8.685, 10.006, 11.592], [9.619, 8.668, 8.481], [2.504, 10.096, 7.049], [2.319, 4.42, 5.794], [2.261, 8.677, 6.247], [0.765, 8.012, 6.186], [7.0, 6.964, 10.196], [1.303, 0.606, 6.676], [10.314, 9.224, 5.576], [9.012, 7.298, 11.943], [5.412, 8.695, 6.47], [7.575, 3.194, 5.717], [5.26, 7.133, 13.43], [4.231, 2.42, 13.358], [3.738, 2.223, 9.672], [7.504, 6.76, 11.732], [8.756, 1.07, 11.148], [9.813, 4.137, 10.097], [4.936, 7.294, 7.212], [6.41, 4.485, 13.44], [0.343, 3.214, 10.954], [6.409, 2.52, 8.019], [6.594, 1.3, 9.08], [6.242, 6.45, 7.659], [10.298, 1.645, 11.052], [8.523, 5.543, 8.639], [9.744, 8.739, 11.579], [10.264, 0.127, 6.46], [8.104, 1.272, 9.645], [1.554, 3.261, 9.875], [5.041, 1.387, 14.35], [10.211, 4.3, 14.823], [6.678, 7.65, 12.811], [9.132, 2.937, 6.124], [0.816, 5.0, 6.047], [6.099, 10.469, 8.27], [4.082, 9.914, 10.464], [6.217, 2.586, 6.394], [9.75, 4.507, 8.513], [2.561, 7.66, 10.486], [9.269, 3.171, 7.728], [0.504, 5.069, 7.645], [4.152, 6.164, 6.336], [0.719, 6.55, 5.483], [7.385, 3.87, 14.482], [3.755, 4.588, 6.566], [5.415, 3.378, 12.689], [2.544, 9.824, 8.641], [3.454, 4.271, 8.13], [0.492, 9.064, 12.464], [7.463, 6.754, 8.652], [7.237, 5.176, 12.138], [7.946, 1.89, 12.253], [3.888, 0.28, 6.646], [4.923, 3.544, 6.068], [3.326, 8.737, 9.556], [9.679, 10.195, 7.923], [3.848, 0.753, 18.514], [2.598, 2.506, 20.154], [-0.128, 2.497, 20.349], [4.002, 7.747, 20.644], [2.63, 0.748, 22.105], [7.882, 0.749, 22.105], [-0.065, 4.482, 16.846], [4.77, 8.087, 14.592], [-0.134, 5.994, 20.353], [7.876, 4.248, 22.12], [1.91, 4.584, 16.036], [6.686, 4.353, 17.712], [3.451, 2.229, 16.369], [3.454, 7.843, 18.385], [9.249, 4.244, 20.644], [2.626, 4.246, 22.114], [0.192, 0.742, 22.164], [4.408, 6.947, 12.071], [2.59, 5.991, 20.157], [6.445, 7.493, 17.77], [7.84, 5.992, 20.159], [10.24, 7.648, 16.367], [7.849, 2.508, 20.158], [-0.127, 9.492, 20.345], [8.93, 9.422, 16.302], [3.561, 9.669, 16.421], [1.34, 2.496, 21.736], [7.879, 7.745, 22.11], [1.254, 4.0, 18.322], [5.438, 7.752, 22.174], [4.783, 7.983, 16.632], [10.265, 0.562, 16.67], [0.759, 6.435, 17.554], [4.11, 6.11, 16.6], [4.002, 4.248, 20.644], [6.591, 2.5, 21.741], [5.119, 9.496, 20.352], [6.1, 9.692, 16.769], [0.873, 9.209, 16.983], [8.879, 6.018, 16.404], [8.975, 7.787, 18.461], [3.85, 4.183, 18.521], [6.37, 1.768, 17.159], [0.188, 7.745, 22.169], [7.709, 5.971, 18.07], [5.442, 0.748, 22.166], [9.254, 7.743, 20.641], [5.435, 4.248, 22.173], [7.72, 9.348, 17.923], [4.008, 0.75, 20.64], [2.627, 7.745, 22.111], [6.586, 5.997, 21.744], [5.123, 2.501, 20.351], [7.85, 2.672, 18.011], [5.116, 6.0, 20.358], [2.454, 9.717, 18.067], [2.597, 9.495, 20.156], [2.631, 5.749, 17.889], [1.414, 4.861, 14.054], [9.434, 2.554, 16.752], [1.339, 9.492, 21.736], [0.552, 1.115, 15.026], [7.849, 9.495, 20.157], [2.593, 2.558, 18.111], [0.185, 4.244, 22.17], [9.259, 0.744, 20.639], [6.589, 9.497, 21.738], [8.748, 0.638, 18.42], [1.252, 0.986, 17.993], [1.335, 5.992, 21.74], [5.473, 5.647, 14.06], [4.873, 0.836, 16.354], [9.239, 2.543, 14.044], [3.399, 4.973, 10.593], [0.62, 6.84, 14.813], [6.695, 0.958, 13.302], [1.213, 0.594, 12.895], [8.631, 5.196, 14.733], [5.008, 4.385, 16.916], [9.098, 4.383, 18.55], [1.27, 7.74, 13.354], [6.816, 3.06, 11.354], [2.033, 2.299, 15.195], [2.975, 3.272, 13.846]]}, "run_times": ["melt and quench of 2 cells with the learned potential PET-MAD, 64 runs (156 atoms): 2,222 to 4,991 s each on 4 vCPUs (AMD EPYC, Intel Xeon).", "r²SCAN relaxation, 127 runs (156 atoms): 95 to 758 s each on 16 vCPUs (AMD EPYC, Intel Xeon).", "HSE06 single point, 4 runs (156 atoms): 324 to 595 s each on 16 vCPUs (AMD EPYC, Intel Xeon)."]}